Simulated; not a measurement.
{"formula": "K2Ca2(CO3)3", "space_group": "R3", "property": "spin–orbit splittings at the band edges", "method": {"name": "r²SCAN with spin–orbit coupling", "program": "dft", "known_error": "In our tests on 11 semiconductors with no atom heavier than tellurium, r²SCAN's split-off energies were typically 5% under the measured ones (in Carrier and Wei, arXiv:cond-mat/0403409), while its gaps are usually too narrow, and its spin splittings have had only one test against measurement (Sakano et al., arXiv:1205.3005)."}, "notes": ["The bands, and so the gap, were made self-consistent with spin–orbit coupling, with no atom moved.", "The remaining notes are on the crystal's structure and ground state.", "The gap in r²SCAN is typically 20 to 30% too narrow, by our tests."], "structure": {"cell": {"a": 13.024, "c": 8.598}, "sites": [["K", "3a", 0, 0, 0], ["K", "9b", 0.0175, 0.4361, 0.7522], ["Ca", "3a", 0, 0, 0.4236], ["Ca", "9b", 0.0603, 0.6033, 0.3038], ["C", "9b", 0.141, 0.668, 0.9262], ["C", "9b", 0.1945, 0.474, 0.4108], ["O", "9b", 0.0042, 0.7286, 0.1714], ["O", "9b", 0.0364, 0.2404, 0.7752], ["O", "9b", 0.0735, 0.8538, 0.3718], ["O", "9b", 0.1615, 0.0673, 0.6064], ["O", "9b", 0.1623, 0.0836, 0.2345], ["O", "9b", 0.2013, 0.7453, 0.515]], "relaxed_in": "r²SCAN", "starting_structure": "a measured one from the Crystallography Open Database"}, "values": {"r²SCAN_gap_without_the_coupling_eV": 5.54, "r²SCAN_gap_with_the_coupling_eV": 5.54, "valence_top_at": "Γ", "conduction_bottom_at": "Γ", "valence_spin_splitting_meV": 0, "valence_spin_splitting_coefficient_α_eV_Å": "under 0.05", "conduction_spin_splitting_meV": 0, "conduction_spin_splitting_coefficient_α_eV_Å": "under 0.05"}, "ground_state": {"method": "r²SCAN", "program": "dft", "energy_above_hull_meV_per_atom": 7, "magnetic_order": "none"}, "notes_on_the_results": {"notes": ["Without the coupling, the valence edge at Γ has three levels within 73 meV. With it, the second pair of levels there lies 72 meV lower than the first, and the third 74 meV lower. The closest fit to one threefold level has a split-off energy of 4.1 meV. That doesn't count as a value, since unrelated levels can fit so small an energy by chance.", "Without the coupling, the conduction edge isn't a threefold level that lies clear of the other bands, so it gets no split-off energy.", "Spins at the valence edge: the band's two branches lie within 1 meV of each other. Near Γ they have no splitting that is linear in k, or one with a coefficient under 0.05 eV Å.", "Spins at the conduction edge: the band's two branches lie within 1 meV of each other. Near Γ they have no splitting that is linear in k, or one with a coefficient under 0.05 eV Å."]}, "run_times": {"this_property": ["r²SCAN+SOC single point with band energies (32 atoms, 3×3×3 k-mesh, with a search for the band edges over many further k-points): 70 s on 16 vCPUs (AMD EPYC)."]}}